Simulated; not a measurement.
{"formula": "Mo6Fe3RhN2", "space_group": "P2_1", "property": "relaxed structure and formation energy", "method": {"name": "r²SCAN", "program": "dft", "known_error": "On magnetic metals in our tests, it missed measured formation enthalpies by 0.08 eV per atom and volumes by 2% on average. Its competing phases and elements may have used any of our builds. Put on one zero, their energies agreed within 0.13 meV per atom in nine of ten, but about one magnetic run in fifty ended in another state."}, "notes": ["A learned potential took the relaxation's first steps, and DFT finished it. No distortion of lower symmetry was looked for, except any that an order of spins or orbitals brings, so the crystal may be unstable against one.", "The hull is built from a list of measured and predicted phases of these elements, in the same method. Most of those were relaxed by a learned potential and then loosely by DFT, which in a few left the potential's cell as it was.", "In our tests the cohesive energies of 22 transition metals missed by 0.4 eV per atom on average, and a compound carries its elements' errors in proportion.", "The states at the Fermi level are averaged over about 0.1 eV.", "A label such as Mo1 counts that element's sites, in the structure's order.", "Our list of phases has no other structure of this formula, so none was compared.", "The relaxed crystal is itself among the listed phases, one from the Materials Project.", "r²SCAN can give a metal moments that are too large, or that the real one lacks, and can choose the wrong order."], "structure": {"cell": {"a": 6.734, "b": 6.724, "c": 6.723, "beta": 89.45}, "sites": [["Mo", "2a", 0.0487, 0, 0.4581], ["Mo", "2a", 0.1299, 0.6727, 0.1992], ["Mo", "2a", 0.2075, 0.4248, 0.8695], ["Mo", "2a", 0.2929, 0.3288, 0.3784], ["Mo", "2a", 0.3824, 0.0847, 0.7036], ["Mo", "2a", 0.4531, 0.7499, 0.9519], ["Fe", "2a", 0.0745, 0.8068, 0.8148], ["Fe", "2a", 0.3191, 0.6979, 0.566], ["Fe", "2a", 0.4337, 0.948, 0.3218], ["Rh", "2a", 0.1832, 0.0614, 0.0668], ["N", "2a", 0.1232, 0.2478, 0.6295], ["N", "2a", 0.374, 0.4973, 0.1221]], "relaxed_in": "r²SCAN", "before_relaxation": {"source": "a calculated one from the Materials Project", "space_group": "P2_1", "cell": {"a": 6.675, "b": 6.691, "c": 6.7, "beta": 90.24}, "sites": [["Mo", "2a", 0.0469, 0, 0.4548], ["Mo", "2a", 0.1277, 0.6714, 0.2048], ["Mo", "2a", 0.2083, 0.4262, 0.87], ["Mo", "2a", 0.2987, 0.3273, 0.3766], ["Mo", "2a", 0.3796, 0.0801, 0.6977], ["Mo", "2a", 0.448, 0.752, 0.9533], ["Fe", "2a", 0.0763, 0.8064, 0.8058], ["Fe", "2a", 0.3211, 0.6965, 0.5693], ["Fe", "2a", 0.4365, 0.9454, 0.3288], ["Rh", "2a", 0.184, 0.0604, 0.0667], ["N", "2a", 0.1255, 0.2499, 0.6266], ["N", "2a", 0.376, 0.4994, 0.1235]]}}, "values": {"formation_energy_eV_per_atom": -0.194, "energy_above_hull_meV_per_atom": 42, "cohesive_energy_eV_per_atom": 5.43, "band_gap_eV": 0.0, "states_at_fermi_level_per_eV_per_atom": 0.66, "unenhanced_sommerfeld_coefficient_mJ_per_K2_per_mol_of_atoms": 1.55, "density_g_per_cm3": 9.54, "volume_Å3_per_atom": 12.68, "magnetic_order": "ferromagnetic", "kind_of_order_is_decided_in_this_method": true, "net_moment_μB_per_formula_unit": 8.08, "dimensions_of_bonding": 3, "is_polar": true, "nearest_neighbours_Å": {"Mo–N": 2.08, "Fe–Fe": 2.45, "Fe–Rh": 2.52}, "neighbours": {"Mo1, Mo4 and Mo5": "2 N at 2.09 to 2.14 Å (157° apart), 5 Fe at 2.73 to 2.89 Å, 6 Mo at 2.79 to 2.86 Å and 1 Rh at 2.78 to 2.86 Å", "Mo2, Mo3 and Mo6": "2 N at 2.08 to 2.11 Å (154 to 155° apart), 4 Fe at 2.73 to 2.94 Å, 6 Mo at 2.78 to 2.88 Å and 2 Rh at 2.76 to 2.88 Å", "Fe1": "1 Fe at 2.45 Å, 2 Rh at 2.52 Å and 9 Mo at 2.73 to 2.94 Å", "Fe2": "3 Fe (1 at 2.45, 1 at 2.47 and 1 at 2.49 Å) and 9 Mo at 2.78 to 2.84 Å [icosahedron]", "Fe3": "2 Fe at 2.47 and 2.49 Å, 1 Rh at 2.53 Å and 9 Mo at 2.73 to 2.88 Å", "Rh": "3 Fe (2 at 2.52 and 1 at 2.53 Å) and 9 Mo at 2.76 to 2.88 Å", "N1 and N2": "6 Mo at 2.08 to 2.14 Å"}, "lowest_mixture_of_other_formulas": [{"formula": "Mo", "share_of_atoms": 0.361}, {"formula": "Fe3Rh", "space_group": "P4/mmm", "share_of_atoms": 0.333, "formation_energy_eV_per_atom": -0.165, "structure_is_from": "Alexandria"}, {"formula": "Mo5N6", "space_group": "P6_3/mcm", "share_of_atoms": 0.306, "formation_energy_eV_per_atom": -0.595, "structure_is_by_analogy": true}], "energy_above_that_mixture_meV_per_atom": 42}, "notes_on_the_results": {"notes": ["The formation energy is relative to bcc Mo, ferromagnetic bcc Fe, fcc Rh and N₂ molecules."]}, "run_times": {"relaxation_and_ground_state": ["The learned potential PET-OMat, first guess at the structure, which DFT may not use (24 atoms): 8 s on 4 vCPUs (Intel Xeon).", "r²SCAN single point (24 atoms, 36 k-points, spin-polarised): 63 s on 4 vCPUs (Intel Xeon).", "r²SCAN single point, 42 runs: from 20 s (24 atoms, 108 k-points, spin-polarised, light settings) to 3.6 min (24 atoms, 288 k-points, spin-polarised) on 16 vCPUs, summing to 58 min.", "r²SCAN relaxation, 5 runs (spin-polarised): from 2.4 min (48 atoms, 64 k-points, 6 steps) to 7.1 min (48 atoms, 64 k-points, 7 steps) on 16 vCPUs, summing to 22 min.", "r²SCAN single point with band energies (24 atoms, 288 k-points, bands at 236 k-points, spin-polarised): 5.7 min on 16 vCPUs (Intel Xeon).", "Together these used 23 vCPU-hours."]}}